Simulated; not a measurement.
{"formula": "RbMn4(PO4)3", "space_group": "Pnnm", "property": "band gap", "method": {"name": "HSE06, without phonons or spin–orbit coupling", "program": "dft"}, "notes": ["Excitations within a partly filled d shell can absorb light far below this gap.", "Coordinates of k are in the reciprocal axes of the conventional cell.", "The remaining notes are on the crystal's structure and ground state.", "r²SCAN+U can choose the wrong magnetic order, or give one to a crystal that really has none."], "values": {"band_gap_eV": 4.71, "gap_type": "indirect", "valence_top_at": "zone-boundary point k = (0.5, 0.5, 0.5)", "conduction_bottom_at": "Γ", "least_direct_gap_eV": 4.85, "least_direct_gap_at": "Γ", "sizes_of_the_largest_moments_within_atomic_spheres_μB": {"Mn": 4.24}}, "structure": {"cell": {"a": 9.894, "b": 16.809, "c": 6.453}, "sites": [["Rb", "4g", 0.2036, 0.0329, 0], ["Mn", "4g", 0.0436, 0.5952, 0], ["Mn", "4g", 0.4774, 0.6405, 0], ["Mn", "8h", 0.2512, 0.2965, 0.2524], ["P", "4g", 0.0423, 0.2184, 0], ["P", "4g", 0.2869, 0.4624, 0], ["P", "4g", 0.4576, 0.1684, 0], ["O", "4g", 0.1134, 0.7737, 0], ["O", "4g", 0.1048, 0.3045, 0], ["O", "4g", 0.1328, 0.4768, 0], ["O", "4g", 0.3542, 0.5437, 0], ["O", "4g", 0.3869, 0.2532, 0], ["O", "4g", 0.387, 0.8163, 0], ["O", "8h", 0.0853, 0.6244, 0.3053], ["O", "8h", 0.0945, 0.1788, 0.1977], ["O", "8h", 0.1684, 0.912, 0.3103]], "relaxed_in": "r²SCAN+U (U = 1.7 eV on Mn)", "starting_structure": "a measured one from the Crystallography Open Database"}, "ground_state": {"method": "r²SCAN+U", "program": "dft", "energy_above_hull_meV_per_atom": 0, "band_gap_eV": 3.68, "magnetic_order": "antiferromagnetic"}, "notes_on_the_results": {"on_the_method": {"known_error": "We have no test on such salts of divalent manganese, and in our tests on ten ionic halides without moments, to which it gave 4 to 6 eV, HSE06 was 1.1 to 2.6 eV narrower than the measured band gap."}}, "run_times": {"this_property": ["HSE06 single point with band energies (80 atoms, 4 k-points, bands at 1 k-point, spin-polarised): 78 s on 32 vCPUs (Intel Xeon)."]}}